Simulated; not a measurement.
{"formula": "Sc3MgN", "space_group": "Pm-3m", "property": "Raman spectrum", "method": {"name": "harmonic modes at Γ, from force constants by perturbation theory in r²SCAN", "program": "The DFT code, with our own scripts for the modes and their symmetries", "known_error": "In our tests on 8 metals, half of 23 measured Raman lines were met within 2.1%, but three were 13 to 15% off."}, "notes": ["The k-points can move a metal's low modes far: in our tests a denser mesh raised one by half in one metal, and made a large imaginary one real in another."], "values": {"lines_allowed_by_symmetry": 0, "strongest_line_cm-1": null, "strongest_line_percent_of_area": null, "strongest_line_efficiency_1e-9_per_cm_per_sr": 0, "total_efficiency_1e-9_per_cm_per_sr": 0, "lines": [], "optical_modes_by_where_symmetry_allows_them": {"infrared": "3T1u", "neither Raman nor infrared": "T2u"}}, "structure": {"cell": {"a": 4.512}, "sites": [["Sc", "3c", 0, 0.5, 0.5], ["Mg", "1a", 0, 0, 0], ["N", "1b", 0.5, 0.5, 0.5]], "relaxed_in": "r²SCAN", "starting_structure": "a calculated one, made by putting other elements into a structure from the Materials Project or the Crystallography Open Database and relaxing it with the learned potential PET-OMat"}, "ground_state": {"method": "r²SCAN", "program": "dft", "energy_above_hull_meV_per_atom": 0, "magnetic_order": "none"}, "notes_on_the_results": {"notes": ["There is no first-order Raman line. Weaker scattering by pairs of phonons isn't calculated.", "A separate calculation of its harmonic spectrum, by frozen waves, found no imaginary mode at its own wavevectors."]}, "run_times": {"this_property": ["r²SCAN DFPT Γ-point phonons with their ground state (5 atoms, 11×11×11 k-mesh): 1.7 min on 16 vCPUs (Intel Xeon)."]}}